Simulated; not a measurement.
{"formula": "Ba2Mg12Au7", "space_group": "P-6", "property": "Bader charges", "method": {"name": "r²SCAN, with Bader's analysis of the density", "program": "our DFT code", "known_error": "In our tests on over 100 crystals, our DFT code's and VASP's mean charges of an element differed by 0.01 e in the median, and by about 0.3 e at most, in perchlorates, where our DFT code's match a calculation with all the electrons."}, "notes": ["Sites are numbered by element in the order of the structure's list, and are given only where an element's atoms differ by 0.05 e or more.", "A Bader charge is not an oxidation state: in a salt it's usually smaller, and in an alloy it also counts how the atoms share the space.", "Our own script averages the atoms' charges, and gives any maximum of the density on a bond between two like atoms of a non-metal or metalloid to those atoms.", "Electrons between the atoms, as in an electride, count as an atom's unless the density has a maximum there.", "The values leave out spin–orbit coupling."], "values": {"mean_charges_e": {"Ba": 1.21, "Mg": 1.47, "Au": -2.86}, "charges_of_unlike_sites_e": {"Au1": -2.86, "Au2": -2.77, "Au3": -2.95}, "mean_basin_volumes_Å3": {"Ba": 27.6, "Mg": 7.7, "Au": 45.7}}, "structure": {"cell": {"a": 11.18, "c": 4.323}, "sites": [["Ba", "1a", 0, 0, 0], ["Ba", "1d", "1/3", "2/3", 0.5], ["Mg", "3j", 0.1015, 0.386, 0], ["Mg", "3j", 0.3923, 0.209, 0], ["Mg", "3k", 0.0458, 0.758, 0.5], ["Mg", "3k", 0.5472, 0.1194, 0.5], ["Au", "1e", "2/3", "1/3", 0], ["Au", "3j", 0.0653, 0.6136, 0], ["Au", "3k", 0.2605, 0.0391, 0.5]], "relaxed_in": "r²SCAN", "starting_structure": "a calculated one from the Alexandria database"}, "ground_state": {"method": "r²SCAN", "program": "our DFT code", "energy_above_hull_meV_per_atom": 0, "magnetic_order": "none"}, "run_times": {"this_property": ["Our DFT code, r²SCAN single point with Bader charges (21 atoms, 275 k-points): 25 s on 16 vCPUs (AMD EPYC)."]}}